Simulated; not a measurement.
{"formula": "RbGdZnSe3", "space_group": "Cmcm", "property": "effective masses", "method": {"name": "r²SCAN+rVV10 without spin–orbit coupling or phonons, as the bare bands' conductivity masses, averaged over each edge's carriers at 300 K", "program": "The DFT code and BoltzTraP2 26.3.1"}, "notes": ["A carrier's mass is the harmonic mean over directions.", "The distance to the next band is the least at one k-point, among the states within 0.1 eV of the edge.", "Spin–orbit coupling on its heavy atoms can change the masses markedly.", "The moments are held in their order, which a real crystal may have lost at 300 K. Another order, even of nearly the same energy, can halve or double a heavy mass.", "The remaining notes are on the crystal's structure and ground state.", "The gap in r²SCAN+rVV10 is typically 20 to 30% too narrow, by our tests.", "r²SCAN+rVV10 can choose the wrong magnetic order, or give one to a crystal that really has none."], "caution": "Some of these results are doubtful; see the notes after them.", "values": {"electron_mass_mₑ": 4.6, "electron_masses_by_direction_mₑ": {"along a": 2.8, "along c": 4.5, "along b": 12}, "electron_density_of_states_mass_mₑ": 3.3, "effective_density_of_conduction_states_at_300_K_per_cm3": 1.5e+20, "distance_to_the_next_conduction_band_of_its_spin_eV": 0.0, "hole_mass_mₑ": 0.73, "hole_masses_by_direction_mₑ": {"along a": 0.29, "along b": 3.1, "along c": 3.6}, "hole_density_of_states_mass_mₑ": 1.3, "effective_density_of_valence_states_at_300_K_per_cm3": 3.7e+19, "distance_to_the_next_valence_band_of_its_spin_eV": 0.0}, "structure": {"cell": {"a": 4.148, "b": 14.98, "c": 10.975}, "sites": [["Rb", "4c", 0, 0.2567, 0.25], ["Gd", "4a", 0, 0, 0], ["Zn", "4c", 0, 0.5398, 0.25], ["Se", "4c", 0, 0.9399, 0.25], ["Se", "8f", 0, 0.3741, 0.5629]], "relaxed_in": "r²SCAN+rVV10", "starting_structure": "a calculated one, made by putting other elements into a structure from the Materials Project or the Crystallography Open Database and relaxing it with the learned potential PET-OMat"}, "ground_state": {"method": "r²SCAN+rVV10", "program": "dft", "energy_above_hull_meV_per_atom": 0, "magnetic_order": "antiferromagnetic"}, "notes_on_the_results": {"notes": ["The magnetic cell is twice as large as the crystal's primitive cell. That folds the bands, so the next band can be the same one, brought from another wavevector."], "on_the_method": {"known_error": "We have no test on magnets or on bands as narrow as its electrons', whose masses depend strongly on the functional, and whose real carriers often hop as small polarons."}}, "run_times": {"this_property": ["r²SCAN+rVV10 single point with band energies, 8 runs (24 atoms, 72 k-points, spin-polarised): from 39 s (bands at 32 k-points) to 5.0 min (bands at 160 k-points) on 16 vCPUs, summing to 28 min.", "BoltzTraP2, band interpolation and Boltzmann transport (24 atoms, 42 bands, 665 irreducible k-points): 42 s on 4 vCPUs (AMD EPYC).", "Together these used 7.6 vCPU-hours."]}}